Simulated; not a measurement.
{"formula": "Sr3Zn4In2", "space_group": "C2/m", "property": "orbital make-up of the electronic states", "method": {"name": "r²SCAN, with Löwdin's projections of the states", "program": "our DFT code", "known_error": "In our tests on 61 crystals, our DFT code and VASP agreed within 0.05 eV on a centre and 1 point on a share nine times in ten, but another choice of orbitals often changes a share by 10 to 60% of itself, and typically moves a centre by 0.1 eV, or by 0.3 for an early metal's d and 0.7 for a metal's p."}, "notes": ["Our DFT code projects the states on free atoms' orbitals, made orthogonal by Löwdin's method, and our own script averages over energy, so counts and shares are approximate.", "A shell's centre is the mean energy of the middle 80% of its filled states, over all its element's atoms, and its marks are the means around their 10% and 90% points. Its count includes its share of the bonds, so a formally empty shell has one too.", "In our tests against measurement (in arXiv:1505.05245 and arXiv:2007.11150), r²SCAN put the d states of Zn and Cd 1.6 to 3.2 eV too high.", "Energies are from the Fermi level, and states are counted down to −17 eV. A shell may have gaps between its marks, so its centre is a mean and needn't be a level. Weight in a distant band can pull a mark far out, and the centre too.", "Densities of states are of both spins, and are converged to about 5%, except beside narrow peaks and in dips. Those at the Fermi level are averaged over about 0.1 eV, so beside a steep edge they take in its tail.", "The rest of the states lies in shells that aren't named, such as most elements' outer s, or in no orbital, as between the atoms. Most metals' empty p shells aren't projected on, so their neighbours' counts and shares take in part of that weight.", "The empty d shell of Sr is projected on for the shares, and not for the counts.", "The d shell of Sr is wide enough to take in part of the neighbours' states, so its weight at the Fermi level can be too high.", "These states are calculated without spin–orbit coupling, which would split In 5p."], "structure": {"cell": {"a": 11.628, "b": 4.729, "c": 9.135, "beta": 109.48}, "sites": [["Sr", "2a", 0, 0, 0], ["Sr", "4i", 0.357, 0, 0.3133], ["Zn", "4i", 0.0842, 0, 0.4236], ["Zn", "4i", 0.2722, 0, 0.9424], ["In", "4i", 0.3505, 0, 0.6869]], "relaxed_in": "r²SCAN", "starting_structure": "a calculated one from the Alexandria database"}, "values": {"filled_shells": {"Zn 3d": {"electrons_per_atom": 10.0, "centre_eV": -7.22, "lower_mark_eV": -7.5, "upper_mark_eV": -7.0}, "In 5s": {"electrons_per_atom": 1.6, "centre_eV": -5.26, "lower_mark_eV": -7.4, "upper_mark_eV": -2.1}, "In 5p": {"electrons_per_atom": 3.4, "centre_eV": -1.55, "lower_mark_eV": -4.7, "upper_mark_eV": -0.2}}, "states_at_the_fermi_level_per_eV_per_atom": 0.52, "mean_states_per_eV_per_atom_in_ranges_from_the_fermi_level": {"−1.5 to 0 eV": 0.55, "−0.3 to 0 eV": 0.63, "0 to 0.3 eV": 0.45, "0 to 1.5 eV": 0.44}, "shares_at_the_fermi_level_percent": {"Sr 4d": 40, "In 5p": 33, "In 5s": 1, "Zn 3d": 1, "the rest": 26}, "states_at_the_fermi_level_per_eV_per_atom_of_its_element": {"Sr 4d": 0.62, "Zn 3d": 0.007, "In 5s": 0.023, "In 5p": 0.77}}, "ground_state": {"method": "r²SCAN", "program": "our DFT code", "energy_above_hull_meV_per_atom": 28, "magnetic_order": "none"}, "notes_on_the_results": {"notes": ["Within 1.5 eV of the Fermi level the density of states, per eV and atom and averaged over about 0.1 eV, is highest (0.74) at −0.50 eV. It stays above half of that from −1.33 to +0.68 eV. Within 1.5 eV of the Fermi level it is lowest (0.33) at the lower end of that range."]}, "run_times": {"this_property": ["Our DFT code, r²SCAN single point with density of states, 2 runs (9 atoms, 256 k-points, 1,800-point k-mesh for the density of states): 41 to 46 s each on 16 vCPUs (AMD EPYC).", "Of these, the runs added for the analysis of the shells (methods run: r²SCAN) used 12 vCPU-minutes.", "Of these, the runs added for the analysis of the Fermi level (methods run: r²SCAN) used 11 vCPU-minutes.", "A calculation may also rest on runs that weren't added for it."]}}